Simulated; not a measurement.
{"formula": "KLiTiSe3", "space_group": "C2/c", "property": "band gap", "method": {"name": "HSE06, without phonons or spin–orbit coupling, but for the values that name the coupling", "program": "dft", "known_error": "In our tests on 150 semiconductors to which it gave 1 to 4 eV, HSE06 missed the measured gap by 0.3 eV on average, and was up to about 1 eV too narrow in ionic ones."}, "structure": {"cell": {"a": 6.908, "b": 13.101, "c": 6.748, "beta": 102.41}, "sites": [["K", "4e", 0, 0.2473, 0.25], ["Li", "4e", 0, 0.9283, 0.25], ["Ti", "4e", 0, 0.5569, 0.25], ["Se", "4e", 0, 0.7351, 0.25], ["Se", "8f", 0.2415, 0.4617, 0.5067]], "relaxed_in": "r²SCAN+rVV10", "starting_structure": "a calculated one, made by putting other elements into a structure from the Materials Project or the Crystallography Open Database and relaxing it with the learned potential PET-OMat"}, "values": {"band_gap_eV": 1.51, "gap_type": "direct", "valence_top_at": "Γ", "conduction_bottom_at": "Γ", "least_direct_gap_eV": 1.51, "band_gap_with_spin_orbit_eV": 1.51}, "ground_state": {"method": "r²SCAN+rVV10", "program": "dft", "energy_above_hull_meV_per_atom": 17, "band_gap_eV": 0.88, "magnetic_order": "none"}, "notes_on_the_results": {"notes": ["Spin–orbit coupling doesn't change the gap in r²SCAN on this structure, and so is taken not to change HSE06's."]}, "run_times": {"this_property": ["HSE06 single point with band energies (12 atoms, 60 k-points, bands at 5 k-points): 23 s on 16 vCPUs (AMD EPYC).", "r²SCAN single point, 2 runs (12 atoms): 11 s (36 k-points) and 19 s (135 k-points) on 4 vCPUs (AMD EPYC).", "r²SCAN single point with band energies (12 atoms, 90 k-points, bands at 145 k-points): 45 s on 16 vCPUs (Intel Xeon).", "r²SCAN single point with band energies (12 atoms, 90 k-points, bands at 5 k-points): 15 s on 4 vCPUs (AMD EPYC).", "r²SCAN+SOC single point with band energies (12 atoms, 60 k-points, with a search for the band edges over many further k-points): 47 s on 16 vCPUs (Intel Xeon).", "Together these used 34 vCPU-minutes.", "Of these, the runs added for a study of the band edges with spin–orbit coupling (methods run: r²SCAN, r²SCAN+SOC) used 28 vCPU-minutes.", "A calculation may also rest on runs that weren't added for it."]}}